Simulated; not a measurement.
{"formula": "NbFeNi", "space_group": "Imma", "property": "relaxed structure and formation energy", "method": {"name": "r²SCAN", "program": "dft", "known_error": "On magnetic metals in our tests, it missed measured formation enthalpies by 0.08 eV per atom and volumes by 2% on average. Its competing phases and elements may have used any of our builds. Put on one zero, their energies agreed within 0.13 meV per atom in nine of ten, but about one magnetic run in fifty ended in another state."}, "notes": ["A learned potential took the relaxation's first steps, and DFT finished it. No distortion of lower symmetry was looked for, except any that an order of spins or orbitals brings, so the crystal may be unstable against one.", "The hull is built from a list of measured and predicted phases of these elements, in the same method. Most of those were relaxed by a learned potential and then loosely by DFT, which in a few left the potential's cell as it was.", "In our tests the cohesive energies of 22 transition metals missed by 0.4 eV per atom on average, and a compound carries its elements' errors in proportion.", "The states at the Fermi level are averaged over about 0.1 eV.", "The formation energy is relative to bcc Nb, ferromagnetic bcc Fe and ferromagnetic fcc Ni.", "Our list of phases has no other structure of this formula, so none was compared.", "r²SCAN puts the magnetic metals Cr, Fe and Co too low in energy beside many of their compounds, so one that has been made can seem unstable, most of all where that element is among its competing phases. In our tests, the formation energies of CoSb, Co₂P, Zr₂Co, HfCo₂, FeGe, FeSi and Cr₃Si lay about 0.1 to 0.2 eV per atom above measured ones, but those of Pt's alloys with Cr or Fe (CrPt₃, FePt, FePt₃ and Fe₃Pt) lay about as far below.", "r²SCAN can give a metal moments that are too large, or that the real one lacks, and can choose the wrong order."], "caution": "Some of these results are doubtful; see the notes after them.", "values": {"formation_energy_eV_per_atom": -0.085, "energy_above_hull_meV_per_atom": 64, "cohesive_energy_eV_per_atom": 5.33, "band_gap_eV": 0.0, "states_at_fermi_level_per_eV_per_atom": 1.27, "unenhanced_sommerfeld_coefficient_mJ_per_K2_per_mol_of_atoms": 3.0, "density_g_per_cm3": 8.71, "volume_Å3_per_atom": 13.18, "magnetic_order": "antiferromagnetic", "kind_of_order_is_decided_in_this_method": true, "net_moment_μB_per_formula_unit": 0.0, "dimensions_of_bonding": 3, "is_polar": false, "nearest_neighbours_Å": {"Fe–Fe": 2.38, "Fe–Ni": 2.41, "Nb–Ni": 2.8}, "neighbours": {"Nb": "6 Ni (4 at 2.80 and 2 at 2.85 Å), 6 Fe at 2.83 Å and 4 Nb at 2.95 Å", "Fe": "2 Fe at 2.38 Å, 4 Ni at 2.41 Å and 6 Nb at 2.83 Å [icosahedron]", "Ni": "4 Fe at 2.41 Å, 2 Ni at 2.42 Å and 6 Nb (4 at 2.80 and 2 at 2.85 Å) [icosahedron]"}, "lowest_mixture_of_other_formulas": [{"formula": "Nb7Ni6", "space_group": "R-3m", "share_of_atoms": 0.597, "formation_energy_eV_per_atom": -0.21, "structure_is_from": "the Materials Project"}, {"formula": "Fe15Ni", "space_group": "Pm-3m", "share_of_atoms": 0.356, "formation_energy_eV_per_atom": -0.029, "structure_is_by_analogy": true}, {"formula": "NbNi3", "space_group": "Pmmn", "share_of_atoms": 0.047, "formation_energy_eV_per_atom": -0.281, "structure_is_from": "the Materials Project"}], "energy_above_that_mixture_meV_per_atom": 64}, "structure": {"cell": {"a": 4.764, "b": 4.837, "c": 6.862}, "sites": [["Nb", "4e", 0, 0.25, 0.6236], ["Fe", "4c", 0.25, 0.25, 0.25], ["Ni", "4a", 0, 0, 0]], "relaxed_in": "r²SCAN", "before_relaxation": {"source": "a calculated one from the Alexandria database", "space_group": "Imma", "cell": {"a": 4.762, "b": 4.811, "c": 6.869}, "sites": [["Nb", "4e", 0, 0.25, 0.6235], ["Fe", "4c", 0.25, 0.25, 0.25], ["Ni", "4a", 0, 0, 0]]}}, "notes_on_the_results": {"notes": ["In its magnetic order, a distortion strains the crystal by up to 0.2%, which is averaged out in the structure that is given."]}, "run_times": {"relaxation_and_ground_state": ["The learned potential PET-OMat, first guess at the structure, which DFT may not use (6 atoms): 8 s on 4 vCPUs (AMD EPYC).", "r²SCAN single point (6 atoms, 5×5×5 k-mesh, spin-polarised): 30 s on 4 vCPUs (AMD EPYC).", "r²SCAN relaxation, 4 runs (spin-polarised): from 16 s (6 atoms, 480 k-points, 6 steps) to 56 s (24 atoms, 120 k-points, 6 steps) on 16 vCPUs (AMD EPYC), summing to 2.1 min.", "r²SCAN single point, 7 runs: from 7 s (6 atoms, 8×8×8 k-mesh, light settings) to 44 s (6 atoms, 1,152 k-points, spin-polarised) on 4 vCPUs (AMD EPYC), summing to 3.0 min.", "r²SCAN single point, 10 runs (spin-polarised): from 10 s (12 atoms, 256 k-points, light settings) to 80 s (12 atoms, 576 k-points) on 16 vCPUs (AMD EPYC), summing to 5.0 min.", "r²SCAN single point with band energies (12 atoms, 576 k-points, bands at 392 k-points, spin-polarised): 3.8 min on 16 vCPUs (Intel Xeon).", "Together these used 3.2 vCPU-hours."]}}